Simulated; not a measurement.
{"material": "amorphous Hf₀.₈Si₀.₂O₁.₇₁N₀.₁₉ on GaN", "family": "amorphous insulators on GaN and silicon carbide", "design": {"channel": "GaN", "host": "Hf", "guest": "Si", "share": 0.2, "nitrogen": 0.1}, "what": "one periodic stack of amorphous Hf₀.₈Si₀.₂O₁.₇₁N₀.₁₉ and GaN(0001), with two interfaces", "formula": "Ga120Hf30H18N128O73Si8", "method": "Quenched from the melt with the learned potential PET-MAD, and partly relaxed in r²SCAN with the channel's inner planes held. The barriers use this stack's line-up, HSE06 edges for the channel, and dielectric-dependent PBE0 edges for the vibrating glass. The channel is two mirrored halves, whose backs are capped with hydrogen and face each other across a gap.", "check_against_measurements": {"summary": "Barriers for holes were compared with 18 photoemission values from three groups, mostly of simple oxides on GaN. A change of insulator within one group's values was 0.63 eV off, against 1.03 eV for predicting no change, but among the metal oxides alone it was hardly better than predicting no change. Barriers for electrons failed the same check (1.6 eV off, no better than no change), and oxynitrides, the interface's own dipole and the other properties are unchecked.", "properties": {"barrier for holes": {"bar": "missed, with an error in a change of 0.63 eV, where 0.5 was allowed and predicting no change gives 1.03", "least_change_taken_as_resolved": "0.65 eV"}}, "failed": {"barrier for electrons": "an error in a change of 1.63 eV, against a bar of 0.50 and 1.60 for predicting no change"}}, "known_limit": "Against 12 measured cases on GaN and SiC, ten of this method's conduction edges were within about 0.8 eV, as often high as low. MgO's was about 3 eV too low, and that of an oxide of Al and Ti 1.5 eV too high. So a change in the barrier for electrons between insulators was no better than predicting none.", "caveats": ["By our own rule, a cell is partly crystallised if its cations' strongest Bragg peak is over half a perfect crystal's. Glassy ones have 0.15 to 0.4 of it, and some lie between.", "The hybrid's gaps of these glasses can miss those of real films by about 2 eV either way. Silica's is 9.9 eV against a measured 8.9 (Afanas'ev and Stesmans, 2000), and MgO's barriers on GaN are 2.3 eV for holes and 0.1 for electrons, against a measured 1.2 and 2.8 (Supardan and colleagues, 2019)."], "against_photoemission": "This very pair wasn't compared. In the check's HfO₂ on GaN, the barrier for holes is 0.31 eV above the median of 2 series of measurements (whose values span 1.3 eV). Nitrogen moves the valence edge, and this design may miss by another amount.", "quench_ps": 13.8, "partly_crystallised": false, "strongest_bragg_peak_of_the_cations": 0.275, "barriers_ev": {"electrons": 1.924, "holes": 0.724}, "r2scan_gap_at_one_k_point_ev": 1.922, "largest_force_left_ev_angstrom": 0.031, "structure_from_learned_potential": {"lattice_angstrom": [[9.567, 5.524, 0.0], [-9.567, 5.524, 0.0], [0.0, 0.0, 45.881]], "sites_fractional": [["Ga", 0.0025, 0.5036, 0.6098], ["Ga", 0.1646, 0.8378, 0.6111], ["Ga", 0.0004, 0.0016, 0.6121], ["Ga", 0.164, 0.3357, 0.6085], ["Ga", 0.3313, 0.6688, 0.6083], ["Ga", 0.339, 0.1696, 0.6126], ["Ga", 0.4903, 0.4972, 0.6134], ["Ga", 0.6648, 0.8225, 0.6138], ["Ga", 0.4969, 0.9979, 0.6114], ["Ga", 0.6725, 0.3395, 0.6111], ["Ga", 0.8337, 0.6667, 0.6125], ["Ga", 0.8309, 0.1628, 0.6112], ["N", 0.1667, 0.672, 0.5963], ["N", 0.334, 0.0025, 0.597], ["N", 0.1688, 0.1685, 0.5984], ["N", 0.3293, 0.5015, 0.5957], ["N", 0.5035, 0.833, 0.5983], ["N", 0.5028, 0.3362, 0.5986], ["N", 0.6626, 0.6576, 0.5979], ["N", 0.8302, 0.9944, 0.5987], ["N", 0.666, 0.1673, 0.598], ["N", 0.8361, 0.5043, 0.597], ["N", 0.9958, 0.8348, 0.5978], ["N", 0.9946, 0.3318, 0.5968], ["Ga", 0.1666, 0.6677, 0.5542], ["Ga", 0.3337, 0.0006, 0.5549], ["Ga", 0.1673, 0.1663, 0.5551], ["Ga", 0.3338, 0.5003, 0.5539], ["Ga", 0.5016, 0.8339, 0.5551], ["Ga", 0.5003, 0.334, 0.5556], ["Ga", 0.6661, 0.665, 0.5555], ["Ga", 0.8326, 0.9985, 0.5555], ["Ga", 0.6665, 0.1669, 0.5552], ["Ga", 0.8333, 0.501, 0.5547], ["Ga", 0.999, 0.8331, 0.5551], ["Ga", 0.9988, 0.3331, 0.5543], ["N", 0.0, 0.5, 0.541], ["N", 0.1667, 0.8333, 0.541], ["N", 0.0, 0.0, 0.541], ["N", 0.1667, 0.3333, 0.541], ["N", 0.3333, 0.6667, 0.541], ["N", 0.3333, 0.1667, 0.541], ["N", 0.5, 0.5, 0.541], ["N", 0.6667, 0.8333, 0.541], ["N", 0.5, 0.0, 0.541], ["N", 0.6667, 0.3333, 0.541], ["N", 0.8333, 0.6667, 0.541], ["N", 0.8333, 0.1667, 0.541], ["Ga", 0.0, 0.5, 0.4983], ["Ga", 0.1667, 0.8333, 0.4983], ["Ga", 0.0, 0.0, 0.4983], ["Ga", 0.1667, 0.3333, 0.4983], ["Ga", 0.3333, 0.6667, 0.4983], ["Ga", 0.3333, 0.1667, 0.4983], ["Ga", 0.5, 0.5, 0.4983], ["Ga", 0.6667, 0.8333, 0.4983], ["Ga", 0.5, 0.0, 0.4983], ["Ga", 0.6667, 0.3333, 0.4983], ["Ga", 0.8333, 0.6667, 0.4983], ["Ga", 0.8333, 0.1667, 0.4983], ["N", 0.1667, 0.6667, 0.4844], ["N", 0.3333, 1.0, 0.4844], ["N", 0.1667, 0.1667, 0.4844], ["N", 0.3333, 0.5, 0.4844], ["N", 0.5, 0.8333, 0.4844], ["N", 0.5, 0.3333, 0.4844], ["N", 0.6667, 0.6667, 0.4844], ["N", 0.8333, 1.0, 0.4844], ["N", 0.6667, 0.1667, 0.4844], ["N", 0.8333, 0.5, 0.4844], ["N", 0.0, 0.8333, 0.4844], ["N", 1.0, 0.3333, 0.4844], ["Ga", 0.1667, 0.6667, 0.4417], ["Ga", 0.3333, 1.0, 0.4417], ["Ga", 0.1667, 0.1667, 0.4417], ["Ga", 0.3333, 0.5, 0.4417], ["Ga", 0.5, 0.8333, 0.4417], ["Ga", 0.5, 0.3333, 0.4417], ["Ga", 0.6667, 0.6667, 0.4417], ["Ga", 0.8333, 1.0, 0.4417], ["Ga", 0.6667, 0.1667, 0.4417], ["Ga", 0.8333, 0.5, 0.4417], ["Ga", 0.0, 0.8333, 0.4417], ["Ga", 1.0, 0.3333, 0.4417], ["N", 0.0, 0.5, 0.4278], ["N", 0.1667, 0.8333, 0.4278], ["N", 0.0, 0.0, 0.4278], ["N", 0.1667, 0.3333, 0.4278], ["N", 0.3333, 0.6667, 0.4278], ["N", 0.3333, 0.1667, 0.4278], ["N", 0.5, 0.5, 0.4278], ["N", 0.6667, 0.8333, 0.4278], ["N", 0.5, 0.0, 0.4278], ["N", 0.6667, 0.3333, 0.4278], ["N", 0.8333, 0.6667, 0.4278], ["N", 0.8333, 0.1667, 0.4278], ["Ga", 0.0, 0.5, 0.3851], ["Ga", 0.1667, 0.8333, 0.3851], ["Ga", 0.0, 0.0, 0.3851], ["Ga", 0.1667, 0.3333, 0.3851], ["Ga", 0.3333, 0.6667, 0.3851], ["Ga", 0.3333, 0.1667, 0.3851], ["Ga", 0.5, 0.5, 0.3851], ["Ga", 0.6667, 0.8333, 0.3851], ["Ga", 0.5, 0.0, 0.3851], ["Ga", 0.6667, 0.3333, 0.3851], ["Ga", 0.8333, 0.6667, 0.3851], ["Ga", 0.8333, 0.1667, 0.3851], ["N", 0.1667, 0.6667, 0.3712], ["N", 0.3333, 1.0, 0.3712], ["N", 0.1667, 0.1667, 0.3712], ["N", 0.3333, 0.5, 0.3712], ["N", 0.5, 0.8333, 0.3712], ["N", 0.5, 0.3333, 0.3712], ["N", 0.6667, 0.6667, 0.3712], ["N", 0.8333, 1.0, 0.3712], ["N", 0.6667, 0.1667, 0.3712], ["N", 0.8333, 0.5, 0.3712], ["N", 0.0, 0.8333, 0.3712], ["N", 1.0, 0.3333, 0.3712], ["H", 0.3333, 1.0, 0.3489], ["H", 0.1667, 0.1667, 0.3489], ["H", 0.3333, 0.5, 0.3489], ["H", 0.5, 0.8333, 0.3489], ["H", 0.6667, 0.6667, 0.3489], ["H", 0.6667, 0.1667, 0.3489], ["H", 0.8333, 0.5, 0.3489], ["H", 0.0, 0.8333, 0.3489], ["H", 1.0, 0.3333, 0.3489], ["Ga", 0.0017, 0.5013, 0.0], ["Ga", 0.1682, 0.8353, 0.9972], ["Ga", 0.0052, 0.0103, 0.0001], ["Ga", 0.1733, 0.3397, 0.9995], ["Ga", 0.3358, 0.6712, 0.0011], ["Ga", 0.3343, 0.1679, 0.0012], ["Ga", 0.5073, 0.5068, 0.9981], ["Ga", 0.6748, 0.8338, 0.0042], ["Ga", 0.4972, 0.9975, 0.9997], ["Ga", 0.6675, 0.3319, 0.0036], ["Ga", 0.833, 0.6619, 0.9988], ["Ga", 0.8296, 0.1641, 0.0012], ["N", 0.1674, 0.6687, 0.0135], ["N", 0.3321, 0.9992, 0.0139], ["N", 0.1715, 0.1737, 0.0151], ["N", 0.34, 0.5059, 0.0137], ["N", 0.505, 0.8356, 0.0139], ["N", 0.5018, 0.3378, 0.0132], ["N", 0.6712, 0.664, 0.0149], ["N", 0.8378, 0.0045, 0.0165], ["N", 0.6628, 0.1628, 0.015], ["N", 0.8354, 0.5007, 0.015], ["N", 0.9998, 0.8346, 0.011], ["N", 0.0014, 0.3331, 0.0125], ["Ga", 0.1666, 0.6673, 0.0562], ["Ga", 0.3327, 0.9994, 0.0563], ["Ga", 0.167, 0.1676, 0.0569], ["Ga", 0.3346, 0.5006, 0.0563], ["Ga", 0.5005, 0.834, 0.0568], ["Ga", 0.4996, 0.3344, 0.0564], ["Ga", 0.6672, 0.6651, 0.057], ["Ga", 0.8348, 0.0012, 0.0577], ["Ga", 0.666, 0.1653, 0.0572], ["Ga", 0.8342, 0.501, 0.0571], ["Ga", 0.0001, 0.8335, 0.0553], ["Ga", 0.0005, 0.3332, 0.056], ["N", 0.0, 0.5, 0.0706], ["N", 0.1667, 0.8333, 0.0706], ["N", 0.0, 0.0, 0.0706], ["N", 0.1667, 0.3333, 0.0706], ["N", 0.3333, 0.6667, 0.0706], ["N", 0.3333, 0.1667, 0.0706], ["N", 0.5, 0.5, 0.0706], ["N", 0.6667, 0.8333, 0.0706], ["N", 0.5, 0.0, 0.0706], ["N", 0.6667, 0.3333, 0.0706], ["N", 0.8333, 0.6667, 0.0706], ["N", 0.8333, 0.1667, 0.0706], ["Ga", 0.0, 0.5, 0.1132], ["Ga", 0.1667, 0.8333, 0.1132], ["Ga", 0.0, 0.0, 0.1132], ["Ga", 0.1667, 0.3333, 0.1132], ["Ga", 0.3333, 0.6667, 0.1132], ["Ga", 0.3333, 0.1667, 0.1132], ["Ga", 0.5, 0.5, 0.1132], ["Ga", 0.6667, 0.8333, 0.1132], ["Ga", 0.5, 0.0, 0.1132], ["Ga", 0.6667, 0.3333, 0.1132], ["Ga", 0.8333, 0.6667, 0.1132], ["Ga", 0.8333, 0.1667, 0.1132], ["N", 0.1667, 0.6667, 0.1272], ["N", 0.3333, 1.0, 0.1272], ["N", 0.1667, 0.1667, 0.1272], ["N", 0.3333, 0.5, 0.1272], ["N", 0.5, 0.8333, 0.1272], ["N", 0.5, 0.3333, 0.1272], ["N", 0.6667, 0.6667, 0.1272], ["N", 0.8333, 1.0, 0.1272], ["N", 0.6667, 0.1667, 0.1272], ["N", 0.8333, 0.5, 0.1272], ["N", 0.0, 0.8333, 0.1272], ["N", 1.0, 0.3333, 0.1272], ["Ga", 0.1667, 0.6667, 0.1698], ["Ga", 0.3333, 1.0, 0.1698], ["Ga", 0.1667, 0.1667, 0.1698], ["Ga", 0.3333, 0.5, 0.1698], ["Ga", 0.5, 0.8333, 0.1698], ["Ga", 0.5, 0.3333, 0.1698], ["Ga", 0.6667, 0.6667, 0.1698], ["Ga", 0.8333, 1.0, 0.1698], ["Ga", 0.6667, 0.1667, 0.1698], ["Ga", 0.8333, 0.5, 0.1698], ["Ga", 0.0, 0.8333, 0.1698], ["Ga", 1.0, 0.3333, 0.1698], ["N", 0.0, 0.5, 0.1838], ["N", 0.1667, 0.8333, 0.1838], ["N", 0.0, 0.0, 0.1838], ["N", 0.1667, 0.3333, 0.1838], ["N", 0.3333, 0.6667, 0.1838], ["N", 0.3333, 0.1667, 0.1838], ["N", 0.5, 0.5, 0.1838], ["N", 0.6667, 0.8333, 0.1838], ["N", 0.5, 0.0, 0.1838], ["N", 0.6667, 0.3333, 0.1838], ["N", 0.8333, 0.6667, 0.1838], ["N", 0.8333, 0.1667, 0.1838], ["Ga", 0.0, 0.5, 0.2264], ["Ga", 0.1667, 0.8333, 0.2264], ["Ga", 0.0, 0.0, 0.2264], ["Ga", 0.1667, 0.3333, 0.2264], ["Ga", 0.3333, 0.6667, 0.2264], ["Ga", 0.3333, 0.1667, 0.2264], ["Ga", 0.5, 0.5, 0.2264], ["Ga", 0.6667, 0.8333, 0.2264], ["Ga", 0.5, 0.0, 0.2264], ["Ga", 0.6667, 0.3333, 0.2264], ["Ga", 0.8333, 0.6667, 0.2264], ["Ga", 0.8333, 0.1667, 0.2264], ["N", 0.1667, 0.6667, 0.2404], ["N", 0.3333, 1.0, 0.2404], ["N", 0.1667, 0.1667, 0.2404], ["N", 0.3333, 0.5, 0.2404], ["N", 0.5, 0.8333, 0.2404], ["N", 0.5, 0.3333, 0.2404], ["N", 0.6667, 0.6667, 0.2404], ["N", 0.8333, 1.0, 0.2404], ["N", 0.6667, 0.1667, 0.2404], ["N", 0.8333, 0.5, 0.2404], ["N", 0.0, 0.8333, 0.2404], ["N", 1.0, 0.3333, 0.2404], ["H", 0.3333, 1.0, 0.2626], ["H", 0.1667, 0.1667, 0.2626], ["H", 0.3333, 0.5, 0.2626], ["H", 0.5, 0.8333, 0.2626], ["H", 0.6667, 0.6667, 0.2626], ["H", 0.6667, 0.1667, 0.2626], ["H", 0.8333, 0.5, 0.2626], ["H", 0.0, 0.8333, 0.2626], ["H", 1.0, 0.3333, 0.2626], ["O", 0.2239, 0.3799, 0.9592], ["Hf", 0.3065, 0.8116, 0.9313], ["O", 0.9086, 0.0815, 0.7118], ["O", 0.8991, 0.6353, 0.7522], ["N", 0.4175, 0.4661, 0.6516], ["O", 0.9422, 0.8151, 0.9183], ["O", 0.4249, 0.1073, 0.7514], ["O", 0.7459, 0.8447, 0.9669], ["O", 0.5527, 0.7297, 0.9144], ["O", 0.7942, 0.0095, 0.8112], ["O", 0.3799, 0.7644, 0.7095], ["O", 0.4445, 0.3768, 0.799], ["Hf", 0.3819, 0.5588, 0.9353], ["Hf", 0.1861, 0.1953, 0.9396], ["Si", 0.1619, 0.172, 0.8259], ["N", 0.4525, 0.3583, 0.732], ["O", 0.798, 0.9434, 0.9192], ["O", 0.9722, 0.4951, 0.9606], ["Hf", 0.8353, 0.3058, 0.879], ["Hf", 0.6591, 0.1612, 0.6712], ["O", 0.6407, 0.6312, 0.7696], ["Hf", 0.0895, 0.79, 0.7368], ["N", 0.8602, 0.2638, 0.7801], ["Si", 0.722, 0.6895, 0.6729], ["O", 0.4741, 0.9883, 0.959], ["O", 0.7208, 0.1285, 0.9038], ["Hf", 0.6359, 0.9168, 0.8907], ["Hf", 0.7966, 0.206, 0.7358], ["Hf", 0.2417, 0.7658, 0.676], ["O", 0.2886, 0.5193, 0.7642], ["Si", 0.5296, 0.258, 0.7335], ["O", 0.0163, 0.3162, 0.8866], ["Hf", 0.8374, 0.7465, 0.7802], ["O", 0.0379, 0.5348, 0.7928], ["O", 0.2203, 0.8232, 0.8278], ["O", 0.261, 0.1149, 0.8113], ["O", 0.6355, 0.5335, 0.687], ["O", 0.0235, 0.029, 0.8393], ["O", 0.7059, 0.6187, 0.8911], ["Hf", 0.4527, 0.4777, 0.7647], ["N", 0.267, 0.8093, 0.7583], ["N", 0.1689, 0.8639, 0.6512], ["O", 0.1551, 0.5399, 0.8452], ["O", 0.5121, 0.8672, 0.8552], ["Hf", 0.8823, 0.502, 0.6787], ["O", 0.195, 0.107, 0.9006], ["O", 0.3552, 0.1752, 0.6533], ["O", 0.7897, 0.8001, 0.6998], ["N", 0.7008, 0.324, 0.7428], ["O", 0.634, 0.0619, 0.7088], ["Hf", 0.8223, 0.4404, 0.7775], ["Hf", 0.7621, 0.5916, 0.8526], ["O", 0.8008, 0.5979, 0.9568], ["Hf", 0.4836, 0.2488, 0.8215], ["O", 0.0236, 0.0355, 0.6534], ["O", 0.6643, 0.3052, 0.8033], ["Hf", 0.3997, 0.2725, 0.885], ["Hf", 0.6001, 0.1518, 0.9331], ["O", 0.1819, 0.8296, 0.9574], ["O", 0.8524, 0.3177, 0.6952], ["O", 0.7354, 0.1838, 0.8464], ["Si", 0.2926, 0.4982, 0.662], ["Hf", 0.7341, 0.7176, 0.9287], ["O", 0.8319, 0.151, 0.6521], ["Hf", 0.0738, 0.3787, 0.7813], ["O", 0.5621, 0.3948, 0.8547], ["Hf", 0.3783, 0.9303, 0.859], ["O", 0.2651, 0.6042, 0.9054], ["Hf", 0.0433, 0.6265, 0.8319], ["Hf", 0.1939, 0.0236, 0.677], ["O", 0.2136, 0.8428, 0.8913], ["Hf", 0.0184, 0.1882, 0.6754], ["Si", 0.8365, 0.0044, 0.9517], ["O", 0.041, 0.3876, 0.7388], ["O", 0.7982, 0.399, 0.915], ["O", 0.2819, 0.9341, 0.7041], ["O", 0.2063, 0.2165, 0.6906], ["O", 0.7871, 0.9231, 0.8662], ["O", 0.7128, 0.3514, 0.6515], ["O", 0.8587, 0.8988, 0.7537], ["O", 0.1406, 0.3646, 0.6494], ["O", 0.8407, 0.6645, 0.6546], ["Hf", 0.2711, 0.9436, 0.7906], ["O", 0.3939, 0.1207, 0.86], ["O", 0.4655, 0.0421, 0.8138], ["Si", 0.8958, 0.9289, 0.7201], ["O", 0.1158, 0.2484, 0.8025], ["O", 0.5382, 0.5592, 0.9581], ["O", 0.5018, 0.2361, 0.9143], ["O", 0.467, 0.9543, 0.9045], ["N", 0.0806, 0.6399, 0.7055], ["O", 0.2471, 0.2875, 0.8523], ["Si", 0.8245, 0.4634, 0.9475], ["Hf", 0.2199, 0.5841, 0.7286], ["N", 0.0054, 0.0723, 0.9611], ["O", 0.6202, 0.0263, 0.7626], ["O", 0.0471, 0.9324, 0.714], ["O", 0.6607, 0.763, 0.6517], ["O", 0.7748, 0.1057, 0.962], ["O", 0.691, 0.3217, 0.9634], ["O", 0.7964, 0.7783, 0.8235], ["O", 0.9724, 0.7453, 0.8572], ["O", 0.0718, 0.8702, 0.7783], ["O", 0.8469, 0.5904, 0.8089], ["Hf", 0.4514, 0.9446, 0.7343], ["O", 0.5054, 0.9991, 0.6513], ["Si", 0.8477, 0.9397, 0.8343], ["Hf", 0.2026, 0.4467, 0.8755], ["Hf", 0.067, 0.8983, 0.8874], ["O", 0.3158, 0.1705, 0.9618], ["O", 0.3426, 0.6876, 0.9602], ["O", 0.5259, 0.2243, 0.6973], ["O", 0.3073, 0.6467, 0.6498], ["Hf", 0.4383, 0.35, 0.6853], ["O", 0.8711, 0.4838, 0.8571], ["Hf", 0.6917, 0.1136, 0.8045], ["O", 0.2676, 0.4927, 0.697], ["O", 0.3256, 0.3916, 0.9061], ["O", 0.0148, 0.5369, 0.6494]]}, "structure_after_r2scan": {"lattice_angstrom": [[9.567, 5.524, 0.0], [-9.567, 5.524, 0.0], [0.0, 0.0, 45.881]], "sites_fractional": [["Ga", 0.003, 0.5041, 0.6116], ["Ga", 0.166, 0.8367, 0.6111], ["Ga", 0.0011, 0.9998, 0.6123], ["Ga", 0.1635, 0.3336, 0.6082], ["Ga", 0.3321, 0.6666, 0.6085], ["Ga", 0.339, 0.1672, 0.6125], ["Ga", 0.4908, 0.496, 0.614], ["Ga", 0.665, 0.8205, 0.6139], ["Ga", 0.4985, 0.997, 0.6108], ["Ga", 0.6725, 0.3367, 0.611], ["Ga", 0.8348, 0.6665, 0.6119], ["Ga", 0.8321, 0.1621, 0.6117], ["N", 0.1672, 0.6697, 0.5966], ["N", 0.335, 0.0015, 0.5967], ["N", 0.1689, 0.167, 0.5982], ["N", 0.3303, 0.4994, 0.5959], ["N", 0.5039, 0.8306, 0.5982], ["N", 0.5031, 0.3352, 0.5987], ["N", 0.6631, 0.6564, 0.5977], ["N", 0.8307, 0.9931, 0.599], ["N", 0.668, 0.1664, 0.5975], ["N", 0.8373, 0.5032, 0.5973], ["N", 0.9975, 0.8344, 0.5975], ["N", 0.995, 0.3326, 0.5972], ["Ga", 0.1663, 0.6672, 0.5546], ["Ga", 0.3337, 0.0005, 0.5549], ["Ga", 0.1673, 0.166, 0.5552], ["Ga", 0.334, 0.5002, 0.5541], ["Ga", 0.5016, 0.8334, 0.5552], ["Ga", 0.5005, 0.3342, 0.5558], ["Ga", 0.666, 0.6648, 0.5556], ["Ga", 0.8326, 0.9983, 0.5558], ["Ga", 0.667, 0.1669, 0.5551], ["Ga", 0.8339, 0.5009, 0.555], ["Ga", 0.9993, 0.8334, 0.5551], ["Ga", 0.9985, 0.3335, 0.5547], ["N", 0.0, 0.5, 0.541], ["N", 0.1667, 0.8333, 0.541], ["N", 0.0, 0.0, 0.541], ["N", 0.1667, 0.3333, 0.541], ["N", 0.3333, 0.6667, 0.541], ["N", 0.3333, 0.1667, 0.541], ["N", 0.5, 0.5, 0.541], ["N", 0.6667, 0.8333, 0.541], ["N", 0.5, 0.0, 0.541], ["N", 0.6667, 0.3333, 0.541], ["N", 0.8333, 0.6667, 0.541], ["N", 0.8333, 0.1667, 0.541], ["Ga", 0.0, 0.5, 0.4983], ["Ga", 0.1667, 0.8333, 0.4983], ["Ga", 0.0, 0.0, 0.4983], ["Ga", 0.1667, 0.3333, 0.4983], ["Ga", 0.3333, 0.6667, 0.4983], ["Ga", 0.3333, 0.1667, 0.4983], ["Ga", 0.5, 0.5, 0.4983], ["Ga", 0.6667, 0.8333, 0.4983], ["Ga", 0.5, 0.0, 0.4983], ["Ga", 0.6667, 0.3333, 0.4983], ["Ga", 0.8333, 0.6667, 0.4983], ["Ga", 0.8333, 0.1667, 0.4983], ["N", 0.1667, 0.6667, 0.4844], ["N", 0.3333, 1.0, 0.4844], ["N", 0.1667, 0.1667, 0.4844], ["N", 0.3333, 0.5, 0.4844], ["N", 0.5, 0.8333, 0.4844], ["N", 0.5, 0.3333, 0.4844], ["N", 0.6667, 0.6667, 0.4844], ["N", 0.8333, 1.0, 0.4844], ["N", 0.6667, 0.1667, 0.4844], ["N", 0.8333, 0.5, 0.4844], ["N", 0.0, 0.8333, 0.4844], ["N", 1.0, 0.3333, 0.4844], ["Ga", 0.1667, 0.6667, 0.4417], ["Ga", 0.3333, 1.0, 0.4417], ["Ga", 0.1667, 0.1667, 0.4417], ["Ga", 0.3333, 0.5, 0.4417], ["Ga", 0.5, 0.8333, 0.4417], ["Ga", 0.5, 0.3333, 0.4417], ["Ga", 0.6667, 0.6667, 0.4417], ["Ga", 0.8333, 1.0, 0.4417], ["Ga", 0.6667, 0.1667, 0.4417], ["Ga", 0.8333, 0.5, 0.4417], ["Ga", 0.0, 0.8333, 0.4417], ["Ga", 1.0, 0.3333, 0.4417], ["N", 0.0, 0.5, 0.4278], ["N", 0.1667, 0.8333, 0.4278], ["N", 0.0, 0.0, 0.4278], ["N", 0.1667, 0.3333, 0.4278], ["N", 0.3333, 0.6667, 0.4278], ["N", 0.3333, 0.1667, 0.4278], ["N", 0.5, 0.5, 0.4278], ["N", 0.6667, 0.8333, 0.4278], ["N", 0.5, 0.0, 0.4278], ["N", 0.6667, 0.3333, 0.4278], ["N", 0.8333, 0.6667, 0.4278], ["N", 0.8333, 0.1667, 0.4278], ["Ga", 0.0, 0.5, 0.3851], ["Ga", 0.1667, 0.8333, 0.3851], ["Ga", 0.0, 0.0, 0.3851], ["Ga", 0.1667, 0.3333, 0.3851], ["Ga", 0.3333, 0.6667, 0.3851], ["Ga", 0.3333, 0.1667, 0.3851], ["Ga", 0.5, 0.5, 0.3851], ["Ga", 0.6667, 0.8333, 0.3851], ["Ga", 0.5, 0.0, 0.3851], ["Ga", 0.6667, 0.3333, 0.3851], ["Ga", 0.8333, 0.6667, 0.3851], ["Ga", 0.8333, 0.1667, 0.3851], ["N", 0.1667, 0.6667, 0.3712], ["N", 0.3333, 1.0, 0.3712], ["N", 0.1667, 0.1667, 0.3712], ["N", 0.3333, 0.5, 0.3712], ["N", 0.5, 0.8333, 0.3712], ["N", 0.5, 0.3333, 0.3712], ["N", 0.6667, 0.6667, 0.3712], ["N", 0.8333, 1.0, 0.3712], ["N", 0.6667, 0.1667, 0.3712], ["N", 0.8333, 0.5, 0.3712], ["N", 0.0, 0.8333, 0.3712], ["N", 1.0, 0.3333, 0.3712], ["H", 0.3333, 1.0, 0.3489], ["H", 0.1667, 0.1667, 0.3489], ["H", 0.3333, 0.5, 0.3489], ["H", 0.5, 0.8333, 0.3489], ["H", 0.6667, 0.6667, 0.3489], ["H", 0.6667, 0.1667, 0.3489], ["H", 0.8333, 0.5, 0.3489], ["H", 0.0, 0.8333, 0.3489], ["H", 1.0, 0.3333, 0.3489], ["Ga", 0.9997, 0.5006, 0.9999], ["Ga", 0.1659, 0.8356, 0.998], ["Ga", 0.0026, 0.0096, 0.9997], ["Ga", 0.1712, 0.3386, 0.999], ["Ga", 0.3331, 0.6698, 0.0001], ["Ga", 0.332, 0.1673, 0.0008], ["Ga", 0.5046, 0.5061, 0.9974], ["Ga", 0.6726, 0.8325, 0.0039], ["Ga", 0.4958, 0.9979, 0.9998], ["Ga", 0.6654, 0.3314, 0.0036], ["Ga", 0.8307, 0.6605, 0.9986], ["Ga", 0.8277, 0.163, 0.0008], ["N", 0.166, 0.6682, 0.0134], ["N", 0.3312, 0.9997, 0.0141], ["N", 0.1693, 0.1728, 0.015], ["N", 0.3379, 0.5054, 0.0133], ["N", 0.5024, 0.8342, 0.0134], ["N", 0.4997, 0.3373, 0.0131], ["N", 0.669, 0.6627, 0.0147], ["N", 0.8353, 0.0036, 0.0164], ["N", 0.6618, 0.1625, 0.015], ["N", 0.8338, 0.5001, 0.015], ["N", 0.997, 0.8338, 0.0113], ["N", 0.9996, 0.3323, 0.0124], ["Ga", 0.1665, 0.6672, 0.0561], ["Ga", 0.3327, 0.9998, 0.0564], ["Ga", 0.1667, 0.1677, 0.0567], ["Ga", 0.3343, 0.5006, 0.056], ["Ga", 0.5, 0.8336, 0.0565], ["Ga", 0.4991, 0.3344, 0.0562], ["Ga", 0.667, 0.6648, 0.0568], ["Ga", 0.8346, 0.0012, 0.0576], ["Ga", 0.6659, 0.1652, 0.0571], ["Ga", 0.8341, 0.501, 0.057], ["Ga", 0.9994, 0.8333, 0.0553], ["Ga", 0.0004, 0.333, 0.0559], ["N", 0.0, 0.5, 0.0706], ["N", 0.1667, 0.8333, 0.0706], ["N", 0.0, 0.0, 0.0706], ["N", 0.1667, 0.3333, 0.0706], ["N", 0.3333, 0.6667, 0.0706], ["N", 0.3333, 0.1667, 0.0706], ["N", 0.5, 0.5, 0.0706], ["N", 0.6667, 0.8333, 0.0706], ["N", 0.5, 0.0, 0.0706], ["N", 0.6667, 0.3333, 0.0706], ["N", 0.8333, 0.6667, 0.0706], ["N", 0.8333, 0.1667, 0.0706], ["Ga", 0.0, 0.5, 0.1132], ["Ga", 0.1667, 0.8333, 0.1132], ["Ga", 0.0, 0.0, 0.1132], ["Ga", 0.1667, 0.3333, 0.1132], ["Ga", 0.3333, 0.6667, 0.1132], ["Ga", 0.3333, 0.1667, 0.1132], ["Ga", 0.5, 0.5, 0.1132], ["Ga", 0.6667, 0.8333, 0.1132], ["Ga", 0.5, 0.0, 0.1132], ["Ga", 0.6667, 0.3333, 0.1132], ["Ga", 0.8333, 0.6667, 0.1132], ["Ga", 0.8333, 0.1667, 0.1132], ["N", 0.1667, 0.6667, 0.1272], ["N", 0.3333, 1.0, 0.1272], ["N", 0.1667, 0.1667, 0.1272], ["N", 0.3333, 0.5, 0.1272], ["N", 0.5, 0.8333, 0.1272], ["N", 0.5, 0.3333, 0.1272], ["N", 0.6667, 0.6667, 0.1272], ["N", 0.8333, 1.0, 0.1272], ["N", 0.6667, 0.1667, 0.1272], ["N", 0.8333, 0.5, 0.1272], ["N", 0.0, 0.8333, 0.1272], ["N", 1.0, 0.3333, 0.1272], ["Ga", 0.1667, 0.6667, 0.1698], ["Ga", 0.3333, 1.0, 0.1698], ["Ga", 0.1667, 0.1667, 0.1698], ["Ga", 0.3333, 0.5, 0.1698], ["Ga", 0.5, 0.8333, 0.1698], ["Ga", 0.5, 0.3333, 0.1698], ["Ga", 0.6667, 0.6667, 0.1698], ["Ga", 0.8333, 1.0, 0.1698], ["Ga", 0.6667, 0.1667, 0.1698], ["Ga", 0.8333, 0.5, 0.1698], ["Ga", 0.0, 0.8333, 0.1698], ["Ga", 1.0, 0.3333, 0.1698], ["N", 0.0, 0.5, 0.1838], ["N", 0.1667, 0.8333, 0.1838], ["N", 0.0, 0.0, 0.1838], ["N", 0.1667, 0.3333, 0.1838], ["N", 0.3333, 0.6667, 0.1838], ["N", 0.3333, 0.1667, 0.1838], ["N", 0.5, 0.5, 0.1838], ["N", 0.6667, 0.8333, 0.1838], ["N", 0.5, 0.0, 0.1838], ["N", 0.6667, 0.3333, 0.1838], ["N", 0.8333, 0.6667, 0.1838], ["N", 0.8333, 0.1667, 0.1838], ["Ga", 0.0, 0.5, 0.2264], ["Ga", 0.1667, 0.8333, 0.2264], ["Ga", 0.0, 0.0, 0.2264], ["Ga", 0.1667, 0.3333, 0.2264], ["Ga", 0.3333, 0.6667, 0.2264], ["Ga", 0.3333, 0.1667, 0.2264], ["Ga", 0.5, 0.5, 0.2264], ["Ga", 0.6667, 0.8333, 0.2264], ["Ga", 0.5, 0.0, 0.2264], ["Ga", 0.6667, 0.3333, 0.2264], ["Ga", 0.8333, 0.6667, 0.2264], ["Ga", 0.8333, 0.1667, 0.2264], ["N", 0.1667, 0.6667, 0.2404], ["N", 0.3333, 1.0, 0.2404], ["N", 0.1667, 0.1667, 0.2404], ["N", 0.3333, 0.5, 0.2404], ["N", 0.5, 0.8333, 0.2404], ["N", 0.5, 0.3333, 0.2404], ["N", 0.6667, 0.6667, 0.2404], ["N", 0.8333, 1.0, 0.2404], ["N", 0.6667, 0.1667, 0.2404], ["N", 0.8333, 0.5, 0.2404], ["N", 0.0, 0.8333, 0.2404], ["N", 1.0, 0.3333, 0.2404], ["H", 0.3333, 1.0, 0.2626], ["H", 0.1667, 0.1667, 0.2626], ["H", 0.3333, 0.5, 0.2626], ["H", 0.5, 0.8333, 0.2626], ["H", 0.6667, 0.6667, 0.2626], ["H", 0.6667, 0.1667, 0.2626], ["H", 0.8333, 0.5, 0.2626], ["H", 0.0, 0.8333, 0.2626], ["H", 1.0, 0.3333, 0.2626], ["O", 0.2185, 0.3765, 0.959], ["Hf", 0.3054, 0.8204, 0.9328], ["O", 0.9065, 0.0726, 0.7115], ["O", 0.8873, 0.6234, 0.7531], ["N", 0.421, 0.4656, 0.653], ["O", 0.934, 0.8087, 0.9181], ["O", 0.4157, 0.0923, 0.7505], ["O", 0.7418, 0.8423, 0.9668], ["O", 0.5473, 0.7236, 0.914], ["O", 0.7858, 0.992, 0.8108], ["O", 0.3633, 0.7471, 0.7087], ["O", 0.4325, 0.3571, 0.7976], ["Hf", 0.372, 0.5523, 0.9337], ["Hf", 0.1819, 0.192, 0.9389], ["Si", 0.1522, 0.1544, 0.8256], ["N", 0.4503, 0.35, 0.7311], ["O", 0.7925, 0.9397, 0.9191], ["O", 0.9699, 0.4931, 0.9606], ["Hf", 0.839, 0.2966, 0.8787], ["Hf", 0.6603, 0.1545, 0.6717], ["O", 0.6306, 0.6169, 0.7704], ["Hf", 0.0802, 0.78, 0.7371], ["N", 0.8504, 0.2494, 0.7806], ["Si", 0.7238, 0.6842, 0.6721], ["O", 0.4717, 0.989, 0.9591], ["O", 0.7178, 0.123, 0.9031], ["Hf", 0.6303, 0.9099, 0.8905], ["Hf", 0.7894, 0.1941, 0.7363], ["Hf", 0.2163, 0.737, 0.6757], ["O", 0.2778, 0.5031, 0.7644], ["Si", 0.5219, 0.2444, 0.7336], ["O", 0.014, 0.2975, 0.8886], ["Hf", 0.8278, 0.7337, 0.7805], ["O", 0.0275, 0.5222, 0.7921], ["O", 0.2127, 0.802, 0.8287], ["O", 0.251, 0.0962, 0.8118], ["O", 0.6528, 0.5236, 0.6857], ["O", 0.0145, 0.0139, 0.8401], ["O", 0.6963, 0.6045, 0.892], ["Hf", 0.4429, 0.464, 0.7643], ["N", 0.257, 0.7919, 0.7583], ["N", 0.1703, 0.8587, 0.651], ["O", 0.1268, 0.5022, 0.8437], ["O", 0.5075, 0.8608, 0.855], ["Hf", 0.8669, 0.4948, 0.6801], ["O", 0.1899, 0.0968, 0.9008], ["O", 0.356, 0.1693, 0.6528], ["O", 0.7823, 0.7904, 0.6998], ["N", 0.6913, 0.3094, 0.7435], ["O", 0.6288, 0.0489, 0.7088], ["Hf", 0.8112, 0.4261, 0.778], ["Hf", 0.7536, 0.5798, 0.8532], ["O", 0.7962, 0.5924, 0.9567], ["Hf", 0.4737, 0.2346, 0.8213], ["O", 0.0255, 0.0314, 0.6535], ["O", 0.6551, 0.2885, 0.8041], ["Hf", 0.3961, 0.2624, 0.8851], ["Hf", 0.6038, 0.1515, 0.9327], ["O", 0.1789, 0.8358, 0.9584], ["O", 0.8414, 0.3129, 0.6961], ["O", 0.744, 0.1749, 0.8461], ["Si", 0.2902, 0.4917, 0.6626], ["Hf", 0.726, 0.7099, 0.9286], ["O", 0.838, 0.1519, 0.6524], ["Hf", 0.063, 0.3636, 0.7824], ["O", 0.552, 0.3846, 0.854], ["Hf", 0.3706, 0.9188, 0.8594], ["O", 0.2624, 0.5866, 0.902], ["Hf", 0.0302, 0.6085, 0.8318], ["Hf", 0.1963, 0.0147, 0.6775], ["O", 0.2079, 0.8363, 0.8928], ["Hf", 0.0234, 0.1835, 0.676], ["Si", 0.8329, 0.0012, 0.9513], ["O", 0.0289, 0.371, 0.7395], ["O", 0.7958, 0.3877, 0.9155], ["O", 0.2674, 0.9146, 0.7046], ["O", 0.2097, 0.2109, 0.6906], ["O", 0.7776, 0.9072, 0.8665], ["O", 0.7109, 0.3438, 0.6509], ["O", 0.8537, 0.886, 0.7534], ["O", 0.142, 0.3576, 0.6488], ["O", 0.8456, 0.6691, 0.6533], ["Hf", 0.2623, 0.9224, 0.7915], ["O", 0.3885, 0.1095, 0.8605], ["O", 0.4563, 0.027, 0.8148], ["Si", 0.891, 0.9196, 0.7198], ["O", 0.1044, 0.2286, 0.802], ["O", 0.5312, 0.5565, 0.9577], ["O", 0.5014, 0.2311, 0.9143], ["O", 0.4649, 0.9511, 0.9046], ["N", 0.0613, 0.6244, 0.7072], ["O", 0.2398, 0.2718, 0.8515], ["Si", 0.8214, 0.4589, 0.9474], ["Hf", 0.2061, 0.5715, 0.7301], ["N", 0.0017, 0.0701, 0.9608], ["O", 0.6093, 0.011, 0.7629], ["O", 0.041, 0.9233, 0.7134], ["O", 0.6577, 0.7555, 0.6515], ["O", 0.7714, 0.1034, 0.9617], ["O", 0.6881, 0.3191, 0.9637], ["O", 0.7873, 0.7626, 0.8243], ["O", 0.9658, 0.732, 0.858], ["O", 0.065, 0.8558, 0.779], ["O", 0.8381, 0.5765, 0.8097], ["Hf", 0.4425, 0.9299, 0.7333], ["O", 0.5132, 0.9998, 0.6501], ["Si", 0.8385, 0.9243, 0.8346], ["Hf", 0.1943, 0.4246, 0.874], ["Hf", 0.0592, 0.8891, 0.8873], ["O", 0.3113, 0.1692, 0.9615], ["O", 0.3328, 0.683, 0.959], ["O", 0.5203, 0.2103, 0.6973], ["O", 0.304, 0.6387, 0.6496], ["Hf", 0.4401, 0.3411, 0.6848], ["O", 0.8606, 0.4713, 0.858], ["Hf", 0.683, 0.0973, 0.8046], ["O", 0.2486, 0.4808, 0.6968], ["O", 0.3192, 0.3778, 0.9065], ["O", 0.0159, 0.5435, 0.6515]]}, "definitions": "The barrier for holes is the channel's valence edge less the insulator's, and that for electrons is the insulator's conduction edge less the channel's. By our own rule, the glass's valence edge passes over one filled level for every 20 anions, which in oxides usually puts it 0.2 to 0.7 eV under the highest, and with nitrogen can put it further. Its conduction edge passes over up to as many empty levels that are spread over fewer than ten atoms.", "run_times": ["r²SCAN and HSE06 on the channel's crystal (4 atoms): 11 s on 16 vCPUs (Intel Xeon).", "melt, quench and vibrations of the glass with PET-MAD, 6 runs (102 atoms): 1,653 to 2,771 s each on 4 vCPUs (AMD EPYC).", "r²SCAN relaxation of the glass in the DFT code, 6 runs (102 atoms): 158 to 763 s each on 16 vCPUs (AMD EPYC, Intel Xeon).", "levels of the glass in the DFT code, once with HSE06 and twice with dielectric-dependent PBE0, 6 runs (102 atoms): 410 to 1,127 s each on 16 vCPUs (AMD EPYC, Intel Xeon).", "melt and quench of the insulator on the channel with PET-MAD, 10 runs (287 atoms): 682 to 1,958 s each on 16 vCPUs (AMD EPYC, Intel Xeon).", "r²SCAN relaxation of the stack in the DFT code, 10 runs (377 atoms): 469 to 1,076 s each on 16 vCPUs (AMD EPYC, Intel Xeon)."]}